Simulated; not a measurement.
{"formula": "BaCO3", "space_group": "Pmmn", "property": "phonon spectrum", "method": {"name": "harmonic phonons by finite displacements in r²SCAN", "program": "The DFT code for the forces and phonopy 4.13 for the interpolation, with our own scripts for the force constants and sums", "known_error": "In our tests of r²SCAN on insulators without moments, the highest optical frequency at Γ, without any longitudinal shift, was typically 1.3% from the measured one (91 crystals) and the entropy at 298 K 1.2% (62), with nine in ten within about 6 and 4%, but one soft polar mode was 30% too low."}, "notes": ["The force constants are from frozen waves at 9 distinct wavevectors, on a superlattice that is at least 13 Å across.", "The LO–TO splitting is from Born charges and ε∞ found by perturbation theory with r²SCAN.", "The optical frequencies at Γ are without the shift of the longitudinal modes.", "The sums over the modes are given whether or not the crystal survives to each temperature, and leave out anharmonicity and thermal expansion.", "An instability between the calculated wavevectors could be missed, as could a weak one to a uniform strain.", "The Debye temperature is that of a Debye spectrum with the same mean frequency, and can lie far from the usual one, which rests on the sound waves.", "The dispersion's lines are in the reciprocal axes of the conventional cell, and run from Γ up to the wave that doubles the primitive cell. A point with * is interpolated, which is least sure for the lowest branches, and can make a real mode imaginary. At ζ = 0 the longitudinal modes have their shift for that direction.", "Wavevectors q are in the reciprocal axes of the conventional cell.", "The remaining notes are on the crystal's structure and ground state.", "The gap in r²SCAN is typically 20 to 30% too narrow, by our tests."], "values": {"has_imaginary_modes": false, "highest_frequency_cm-1": 1536, "optical_frequencies_at_gamma_cm-1": [82, 83, 90, 92, 98, 151, 152, 154, 159, 160, 180, 220, 230, 242, 259, 695, 696, 698, 702, 868, 869, 1074, 1075, 1384, 1391, 1428, 1449], "highest_longitudinal_frequency_at_gamma_cm-1": 1536, "frequencies_at_zone_boundary_cm-1": {"q = (1/2, 0, 0)": [48, 48, 57, 57, 96, 96, 141, 141, 150, 150, 175, 175, 192, 192, 226, 226, 235, 235, 696, 696, 698, 698, 873, 873, 1075, 1075, 1411, 1411, 1417, 1417], "q = (0, 0, 1/2)": [49, 50, 70, 84, 94, 98, 104, 149, 158, 162, 168, 195, 197, 220, 228, 244, 249, 253, 683, 683, 692, 694, 868, 870, 1074, 1077, 1393, 1429, 1456, 1532], "q = (0, 1/2, 0)": [54, 54, 75, 75, 101, 101, 128, 128, 154, 154, 168, 168, 196, 196, 244, 244, 257, 257, 697, 697, 701, 701, 868, 868, 1074, 1074, 1398, 1398, 1488, 1488], "q = (0, 1/2, 1/2)": [55, 55, 89, 89, 89, 89, 121, 121, 179, 179, 180, 180, 212, 212, 237, 237, 241, 241, 683, 683, 706, 706, 869, 869, 1074, 1074, 1439, 1439, 1460, 1460], "q = (1/2, 1/2, 0)": [60, 60, 75, 75, 129, 129, 138, 138, 152, 152, 168, 168, 219, 219, 220, 220, 256, 256, 696, 696, 699, 699, 869, 869, 1074, 1074, 1401, 1401, 1454, 1454], "q = (1/2, 1/2, 1/2)": [68, 68, 91, 91, 115, 115, 135, 135, 191, 191, 192, 192, 204, 204, 229, 229, 233, 233, 683, 683, 705, 705, 870, 870, 1074, 1074, 1434, 1434, 1436, 1436], "q = (1/2, 0, 1/2)": [71, 71, 88, 88, 115, 115, 152, 152, 163, 163, 187, 187, 188, 188, 218, 218, 262, 262, 682, 682, 693, 693, 872, 872, 1075, 1075, 1425, 1425, 1454, 1454]}, "dispersion_cm-1": {"(ζ, 0, 0)": {"ζ = 0": [0, 0, 0, 82, 83, 90, 92, 151, 152, 154, 159, 160, 180, 220, 230, 235, 242, 259, 695, 696, 698, 702, 869, 876, 1074, 1075, 1384, 1391, 1428, 1449], "ζ = 1/4*": [14, 31, 57, 74, 78, 96, 123, 141, 150, 150, 165, 167, 180, 221, 227, 232, 240, 243, 695, 696, 698, 701, 870, 876, 1074, 1075, 1393, 1398, 1423, 1440], "ζ = 1/2": [48, 48, 57, 57, 96, 96, 141, 141, 150, 150, 175, 175, 192, 192, 226, 226, 235, 235, 696, 696, 698, 698, 873, 873, 1075, 1075, 1411, 1411, 1417, 1417]}, "(0, ζ, 0)": {"ζ = 0": [0, 0, 0, 82, 83, 90, 92, 98, 152, 154, 159, 160, 180, 200, 230, 242, 259, 273, 695, 698, 700, 702, 868, 869, 1074, 1075, 1391, 1428, 1449, 1504], "ζ = 1/4*": [29, 41, 73, 80, 85, 94, 102, 119, 156, 157, 158, 169, 176, 204, 235, 248, 254, 265, 695, 698, 700, 704, 868, 869, 1073, 1076, 1391, 1414, 1467, 1499], "ζ = 1/2": [54, 54, 75, 75, 101, 101, 128, 128, 154, 154, 168, 168, 196, 196, 244, 244, 257, 257, 697, 697, 701, 701, 868, 868, 1074, 1074, 1398, 1398, 1488, 1488]}, "(0, 0, ζ)": {"ζ = 0": [0, 0, 0, 82, 83, 90, 92, 98, 151, 152, 159, 160, 180, 220, 230, 242, 259, 262, 695, 696, 698, 704, 868, 869, 1074, 1075, 1384, 1391, 1449, 1536], "ζ = 1/4*": [21, 40, 77, 85, 87, 96, 99, 108, 158, 158, 164, 187, 208, 212, 229, 232, 253, 257, 690, 693, 695, 695, 868, 870, 1073, 1077, 1389, 1410, 1453, 1534], "ζ = 1/2": [49, 50, 70, 84, 94, 98, 104, 149, 158, 162, 168, 195, 197, 220, 228, 244, 249, 253, 683, 683, 692, 694, 868, 870, 1074, 1077, 1393, 1429, 1456, 1532]}}, "density_of_states": {"bin_width_cm-1": 100, "percent_of_modes": [17, 26, 18, 0, 0, 0, 11, 3, 7, 0, 7, 0, 0, 1, 12, 0]}, "mean_frequency_cm-1": 507, "mean_frequency_by_element_cm-1": {"Ba": 95, "C": 1001, "O": 479}, "debye_temperature_of_the_mean_frequency_K": 972, "widest_gap_cm-1": 409, "branch_groups": [{"branches": 18, "range_cm-1": [0, 273], "kinetic_energy_percent": {"O": 60, "Ba": 33}}, {"branches": 4, "range_cm-1": [682, 706], "kinetic_energy_percent": {"O": 93}}, {"branches": 2, "range_cm-1": [868, 876], "kinetic_energy_percent": {"C": 81, "O": 19}}, {"branches": 2, "range_cm-1": [1073, 1077], "kinetic_energy_percent": {"O": 100}}, {"branches": 4, "range_cm-1": [1384, 1536], "kinetic_energy_percent": {"C": 73, "O": 27}}], "zero_point_energy_meV_per_atom": 94.2, "vibrational_free_energy_meV_per_atom": {"50 K": 94, "100 K": 91, "200 K": 79, "298 K": 59, "600 K": -32, "1000 K": -203}, "vibrational_entropy_J_per_K_mol_atoms": {"50 K": 2.5, "100 K": 7.6, "200 K": 16.0, "298 K": 22.1, "600 K": 35.2, "1000 K": 46.5}, "isochoric_heat_capacity_J_per_K_mol_atoms": {"50 K": 4.8, "100 K": 10.0, "200 K": 14.1, "298 K": 16.5, "600 K": 20.9, "1000 K": 23.1}, "isochoric_specific_heat_at_298_K_J_per_g_K": 0.417, "mean_on_site_force_constant_N_per_m": {"Ba": 89, "C": 876, "O": 368}, "rms_displacement_along_one_axis_at_298_K_Å": {"Ba": 0.102, "C": 0.097, "O": 0.122}, "rms_displacement_along_one_axis_at_0_K_Å": {"Ba": 0.039, "C": 0.054, "O": 0.066}, "rms_displacement_by_axis_at_298_K_Å": {"Ba": {"a": 0.119, "b": 0.089, "c": 0.095}, "C": {"a": 0.113, "b": 0.092, "c": 0.083}, "O": {"a": 0.16, "b": 0.101, "c": 0.094}}}, "measured": ["Measured on BaCO3 (Pnma): heat capacity 85.35 J/(mol K) (298 K).", "Measured on BaCO3 (witherite, Pnma): heat capacity 85.4 J/(mol K) (298 K).", "Measured on BaCO3 (Pnma): heat capacity 17.2 J/(K·mol of atoms) (298.15 K, evaluated compilation).", "Measured on BaCO3 (Pnma): highest zone-centre phonon 1520 cm⁻¹ (unpolarised Raman).", "Measured on BaCO3 (Pnma): standard entropy 112.1 J/(mol K) (298 K).", "Measured on BaCO3 (Pnma): standard entropy 22.42 J/(K·mol of atoms) (298 K).", "Measured on BaCO3 (witherite, Pnma): standard entropy 112.1 J/(mol K), or 22.42 J/(K·mol of atoms) (298.15 K)."], "structure": {"origin_choice": 2, "cell": {"a": 5.188, "b": 5.539, "c": 4.627}, "sites": [["Ba", "2a", 0.25, 0.25, 0.1226], ["C", "2b", 0.25, 0.75, 0.4952], ["O", "2b", 0.25, 0.75, 0.216], ["O", "4e", 0.25, 0.5486, 0.6342]], "relaxed_in": "r²SCAN", "starting_structure": "a calculated one from the Materials Cloud three-dimensional crystals database, as copied in the data set Massive Atomic Diversity"}, "ground_state": {"method": "r²SCAN", "program": "dft", "energy_above_hull_meV_per_atom": 47, "magnetic_order": "none"}, "notes_on_the_results": {"notes": ["The zone's boundary is listed only where a wave doubles the cell. The softest mode there has 74% of its kinetic energy on Ba and 22% on O, and moves the atoms mostly along c. O moves furthest.", "The remaining notes are on the crystal's structure and ground state.", "The crystal lies 47 meV per atom above another structure of this formula, a measured one (COD 9013804) in space group Pnma."]}, "run_times": {"this_property": ["r²SCAN single point, 11 runs (10 atoms, 128 k-points): 9 to 21 s each on 4 vCPUs, summing to 3.0 min.", "r²SCAN single point, 48 runs: from 8 s (20 atoms, 64 k-points) to 23 s (40 atoms, 32 k-points) on 16 vCPUs, summing to 11 min.", "r²SCAN DFPT permittivity and Born charges with their ground state (10 atoms, 72 k-points, further k-points of its own for the field's response): 5 s on 16 vCPUs (AMD EPYC).", "phonopy, phonon spectrum and thermal properties from given force constants (10 atoms): 3 s on 4 vCPUs (AMD EPYC).", "phonopy, phonon density of states from given force constants (10 atoms): 2 s on 4 vCPUs (AMD EPYC).", "phonopy, phonon dispersion from given force constants (10 atoms): 2 s on 4 vCPUs (AMD EPYC).", "Together these used 3.1 vCPU-hours."]}}